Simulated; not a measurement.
{"formula": "InP5", "space_group": "Pmc2_1", "property": "spin–orbit splittings at the band edges", "method": {"name": "r²SCAN with spin–orbit coupling", "program": "dft", "known_error": "In our tests on 11 semiconductors with no atom heavier than tellurium, r²SCAN's split-off energies were typically 5% under the measured ones (in Carrier and Wei, arXiv:cond-mat/0403409), while its gaps are usually too narrow, and its spin splittings have had only one test against measurement (Sakano et al., arXiv:1205.3005)."}, "notes": ["The bands, and so the gap, were made self-consistent with spin–orbit coupling, with no atom moved.", "Coordinates of k are in the reciprocal axes of the conventional cell."], "caution": "The crystal's structure or ground state is in some doubt; see the notes after the results.", "structure": {"cell": {"a": 6.447, "b": 6.603, "c": 11.988}, "sites": [["In", "2a", 0, 0.0239, 0], ["In", "2b", 0.5, 0.2455, 0.3318], ["P", "2a", 0, 0.3619, 0.2941], ["P", "2a", 0, 0.3121, 0.8195], ["P", "2a", 0, 0.3952, 0.1158], ["P", "2b", 0.5, 0.1421, 0.9793], ["P", "2b", 0.5, 0.3209, 0.8247], ["P", "2b", 0.5, 0.3847, 0.1066], ["P", "4c", 0.251, 0.394, 0.568], ["P", "4c", 0.2528, 0.1831, 0.7172]], "relaxed_in": "r²SCAN+rVV10", "starting_structure": "a guess, made by putting other elements into another crystal's structure, and relaxing or resizing it with learned potentials"}, "values": {"r²SCAN_gap_without_the_coupling_eV": 0.66, "r²SCAN_gap_with_the_coupling_eV": 0.64, "valence_top_at": "near k = (0.4, 0, 0)", "conduction_bottom_at": "near k = (0, 0.4, 0)", "valence_spin_splitting_meV": 6, "conduction_spin_splitting_meV": 15}, "ground_state": {"method": "r²SCAN+rVV10", "program": "dft", "energy_above_hull_meV_per_atom": 103, "magnetic_order": "none"}, "notes_on_the_results": {"notes": ["Without the coupling, neither edge is a threefold level that lies clear of the other bands, so no split-off energy is given.", "Spins at the valence edge: the band's two branches lie 6.4 meV apart. The edge lies 0.102 Å⁻¹ from the zone-boundary point k = (0.5, 0, 0), where time reversal makes them meet, and 74 meV higher than the band there. That is more than the splitting, so the edge has been moved by something else, and no linear coefficient describes it.", "Spins at the conduction edge: the band's two branches lie 15 meV apart. The edge lies 0.099 Å⁻¹ from the zone-boundary point k = (0, 0.5, 0), where time reversal makes them meet, and 61 meV lower than the band there. That is more than the splitting, so the edge has been moved by something else, and no linear coefficient describes it. Close to that point the band's branches part by 2αk, with α of 0.24 eV Å along [0 1 0] and next to nothing across it, which doesn't count as the edge's.", "The remaining notes are on the crystal's structure and ground state.", "The crystal's strongest bonds, judged by their lengths, formed layers before its relaxation, and now form a three-dimensional network.", "At its size, the gap in r²SCAN+rVV10 is typically 20 to 40% too narrow, by our tests, and can be under half the real one."]}, "run_times": {"this_property": ["r²SCAN single point, 2 runs (24 atoms): 14 s (18 k-points) and 22 s (72 k-points) on 4 vCPUs (AMD EPYC).", "r²SCAN single point with band energies, 3 runs (24 atoms, 48 k-points): from 13 s (bands at 26 k-points) to 17 s (bands at 72 k-points) on 16 vCPUs (AMD EPYC), summing to 44 s.", "r²SCAN+SOC single point with band energies (24 atoms, 36 k-points, with a search for the band edges over many further k-points): 1.8 min on 16 vCPUs (AMD EPYC).", "Together these used 42 vCPU-minutes."]}}